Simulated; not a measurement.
{"formula": "Y8PtGe3Te4", "space_group": "R-3m", "property": "electric field gradients and quadrupole couplings", "method": {"name": "r²SCAN+rVV10", "program": "dft", "known_error": "These runs use's own PAW data, which differ from the ground state's."}, "notes": ["The gradients are for atoms at rest. Vzz is the tensor's principal value of largest size. A coupling is the size of eQVzz/h, for the isotope's tabulated quadrupole moment Q (Stone, IAEA, INDC(NDS)-0833, 2021). A site's number counts its element's sites in the structure's order.", "Spin–orbit coupling is left out, which can move the gradients at and beside Pt and Te. In our tests it moved some heavy elements' by next to nothing, and Bi's in Bi₂Se₃ by over half.", "We haven't compared a gradient at Pt with measurement, so the known error doesn't cover it."], "caution": "Some of these results are doubtful; see the notes after them.", "structure": {"cell": {"a": 8.418, "c": 21.272}, "sites": [["Y", "6c", 0, 0, 0.2599], ["Y", "18h", 0.1668, 0.8332, 0.5939], ["Pt", "3a", 0, 0, 0], ["Ge", "9e", 0.5, 0, 0], ["Te", "3b", 0, 0, 0.5], ["Te", "9d", 0.5, 0, 0.5]], "relaxed_in": "r²SCAN+rVV10", "starting_structure": "a calculated one from the Alexandria database"}, "values": {"sites": {"Y1": {"Vzz_1e21_V_per_m2": 0.43, "asymmetry": 0.0}, "Y2": {"Vzz_1e21_V_per_m2": 2.24, "asymmetry": 0.2}, "Pt": {"Vzz_1e21_V_per_m2": -6.51, "asymmetry": 0.0, "Vzz_axis": "along c"}, "Ge": {"Vzz_1e21_V_per_m2": 1.43, "asymmetry": 0.92, "isotope": "73Ge", "quadrupole_coupling_size_MHz": 6.76, "highest_NQR_line_MHz": 1.05}, "Te1": {"Vzz_1e21_V_per_m2": 1.25, "asymmetry": 0.0}, "Te2": {"Vzz_1e21_V_per_m2": 2.47, "asymmetry": 0.06}}}, "ground_state": {"method": "r²SCAN+rVV10", "program": "dft", "energy_above_hull_meV_per_atom": 53, "magnetic_order": "none", "kind_of_order_is_decided_in_this_method": false}, "notes_on_the_results": {"notes": ["At Pt, a coarser mesh of k-points changes the gradient by 7%.", "By Löwdin's projections in the DFT code, Pt's d orbitals hold 9.10 electrons, and dxy + dx²−y² − (dxz + dyz)/2 − dz² is −0.02, with z along the axis of Vzz. These counts move charge from anions to cations, so they compare only between sites with like neighbours, and to about 0.03 electron. A positive imbalance makes Vzz more positive, but uneven p orbitals, which aren't counted, often outweigh it.", "The gradient at Pt is what is left of large parts that cancel.", "At Y1, Y2, Ge, Te1 and Te2, a coarser mesh of k-points may change the gradient by up to a quarter, or by 0.04 × 10²¹ V/m² where it is small.", "Where the asymmetry is near 1, Vzz's sign and axis say little.", "The remaining notes are on the crystal's structure and ground state.", "Spin–orbit coupling takes the ground state's density of states at the Fermi level from 0.37 to 0.23 per eV per atom."]}, "run_times": {"this_property": ["r²SCAN+rVV10 single point with electric field gradients (16 atoms, 432 k-points): 1.8 min on 4 vCPUs (Intel Xeon).", "r²SCAN+rVV10 single point with electric field gradients on a coarser k-mesh as a check (16 atoms, 6×6×6 k-mesh): 2.3 min on 4 vCPUs (Intel Xeon).", "r²SCAN+rVV10 single point (16 atoms, 8×8×8 k-mesh): 52 s on 16 vCPUs (Intel Xeon).", "Together these used 30 vCPU-minutes."]}}